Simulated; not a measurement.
{"formula": "BaRuIn3", "space_group": "Pm-3m", "property": "optical response and colour of a metal", "method": {"name": "r²SCAN", "program": "dft", "known_error": "In our tests on 21 metals, its reflectance near 633 nm missed the measured one by 4 percentage points in the median, but by 19 to 28 in copper, TiN and AuAl₂, and in an earlier test by 38 in VN."}, "notes": ["The spectrum is that of independent particles, without local fields or spin–orbit coupling. The free electrons' damping isn't calculated, but taken as 0.1 eV. The transitions between bands are smeared by 0.1 eV, and their lifetimes, which would smooth peaks and dips, are left out.", "A reflectance is a flat surface's at normal incidence, and the colour is that of its mirror reflection in daylight. They and ε are means over polarisations. The film is free-standing and has that mean ε, and the sunlight is AM1.5G. The sphere is far smaller than the wavelength, and a value for a range is a mean over photon energy. The dip is the lowest clear local minimum from 390 to 750 nm, and its place is only rough.", "These are the figures of the magnetic order that is given, and can change much with that order. The plasma energy and colour can be far off if the moments are false.", "The lowest plasmon is taken as the first energy at which ε₁ rises through zero with an ε₂ under 2, or under 5 if that zero is sharp. The strongest peak of energy loss can lie far higher. Over 8 eV ε₁ often grazes zero, so the plasmon can be many eV wide, and another zero could have counted. Its energy hasn't been tested against measurement."], "caution": "The crystal's structure or ground state is in some doubt; see the notes after the results.", "values": {"unscreened_plasma_energy_of_free_electrons_eV": 2.61, "lowest_plasmon_eV": 11.12, "interband_onset_eV": null, "reflectance_percent": {"450 nm": 43, "550 nm": 46, "633 nm": 48, "650 nm": 47}, "permittivity_at_633_nm": {"ε1": 13, "ε2": 19}, "dip_in_reflectance": {"wavelength_nm": 450, "reflectance_percent": 43}, "interband_ε2": {"0.5 eV": 6.3, "0.75 eV": 6.8, "1 eV": 8.0, "1.25 eV": 12, "1.5 eV": 12, "2 eV": 19, "3 eV": 16, "5 eV": 5.4}, "colour_CIELAB": {"L*": 74, "a*": 0, "b*": 3, "C*": 3}, "sunlight_absorbed_by_an_opaque_piece_percent": 56, "daylight_through_a_10_nm_film_percent": 25, "absorption_of_a_small_sphere_in_water_um2_per_um3": {"400 to 700 nm": 11, "700 to 1350 nm": 3.6}, "mean_interband_ε2_from_800_to_2500_nm": 9.2}, "structure": {"cell": {"a": 5.186}, "sites": [["Ba", "1a", 0, 0, 0], ["Ru", "1b", 0.5, 0.5, 0.5], ["In", "3c", 0, 0.5, 0.5]], "relaxed_in": "r²SCAN", "starting_structure": "a calculated one from the Alexandria database"}, "ground_state": {"method": "r²SCAN", "program": "dft", "energy_above_hull_meV_per_atom": 63, "magnetic_order": "ferromagnetic"}, "notes_on_the_results": {"notes": ["The mean ε₁ first rises through zero at 0.56 eV, but with an ε₂ of 10 that is too damped to count as a plasmon. The lowest zero that is sharp, or has little loss, is the plasmon at 11.12 eV.", "Up to 8 eV, the mean ε₂ of the transitions between bands has local peaks of 20 at 2.0 eV and 21 at 3.3 eV. It is already over 1 at 0.3 eV, the lowest energy that is looked at, so no onset is given. A clear window, in which it stays under 1 just above the plasmon, is looked for only where the plasmon lies under 5 eV.", "The absorption of a small sphere of it in water has no strong, clear peak between 0.5 and 5 eV, but rises to 91 μm² per μm³ by 5 eV. The sphere's plasmon needs ε₁ near −3.5 and a small ε₂.", "The remaining notes are on the crystal's structure and ground state.", "DFT often gives a metal weak moments that the real one lacks, so this one's may not be real."]}, "run_times": {"this_property": ["r²SCAN single point with independent-particle optics (5 atoms, 686 k-points, 82 bands, k·p interpolation between the k-points, spin-polarised): 59 s on 4 vCPUs (AMD EPYC)."]}}